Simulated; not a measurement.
{"formula": "CaWN3", "space_group": "C2/m", "property": "orbital make-up of the electronic states", "method": {"name": "r²SCAN, with Löwdin's projections of the states", "program": "our DFT code", "known_error": "In our tests on 61 crystals, our DFT code and VASP agreed within 0.05 eV on a centre and 1 point on a share nine times in ten, but another choice of orbitals often changes a share by 10 to 60% of itself, and typically moves a centre by 0.1 eV, or by 0.3 for an early metal's d and 0.7 for a metal's p."}, "notes": ["Our DFT code projects the states on free atoms' orbitals, made orthogonal by Löwdin's method, and our own script averages over energy, so counts and shares are approximate.", "A shell's centre is the mean energy of the middle 80% of its filled states, over all its element's atoms, and its marks are the means around their 10% and 90% points. Its count includes its share of the bonds, so a formally empty shell has one too.", "What a shell has below the lowest energy that is counted, as in the 2s bands of N, O and F, is left out, so its count can be short.", "Energies are from the valence-band top, and states are counted down to −12 eV. A shell may have gaps between its marks, so its centre is a mean and needn't be a level. Weight in a distant band can pull a mark far out, and the centre too.", "The shares of the highest filled and the lowest empty state are means over any states that are degenerate with them. Those within 0.3 eV can differ, since a flatter band nearby can outweigh that state.", "The rest of the states lies in shells that aren't named, such as most elements' outer s, or in no orbital, as between the atoms. Most metals' empty p shells aren't projected on, so their neighbours' counts and shares take in part of that weight.", "The empty d shell of Ca is projected on for the shares, and not for the counts.", "The d shell of Ca is wide enough to take in part of the neighbours' states, so its weight in the filled states can be too high.", "These states are calculated without spin–orbit coupling, which would split W 5d."], "values": {"filled_shells": {"W 5d": {"electrons_per_atom": 3.6, "centre_eV": -4.67, "lower_mark_eV": -7.1, "upper_mark_eV": -2.1}, "N 2p": {"electrons_per_atom": 4.1, "centre_eV": -3.97, "lower_mark_eV": -7.1, "upper_mark_eV": -1.2}}, "shares_within_0.3_eV_of_the_valence_band_top_percent": {"N 2p": 85, "Ca 3d": 7, "W 5d": 5, "the rest": 4}, "shares_within_0.3_eV_of_the_conduction_band_bottom_percent": {"W 5d": 78, "N 2p": 17, "Ca 3d": 3, "the rest": 2}, "shares_of_the_highest_filled_state_percent": {"N 2p": 92, "W 5d": 2, "Ca 3d": 2, "the rest": 4}, "shares_of_the_lowest_empty_state_percent": {"W 5d": 76, "N 2p": 18, "Ca 3d": 5, "the rest": 1}}, "structure": {"cell": {"a": 14.426, "b": 3.618, "c": 5.778, "beta": 106.27}, "sites": [["Ca", "4i", 0.0897, 0, 0.291], ["W", "4i", 0.343, 0, 0.1253], ["N", "4i", 0.1918, 0, 0.0214], ["N", "4i", 0.3703, 0, 0.4443], ["N", "4i", 0.4656, 0, 0.0564]], "relaxed_in": "r²SCAN", "starting_structure": "a calculated one from the Materials Project"}, "ground_state": {"method": "r²SCAN", "program": "our DFT code", "energy_above_hull_meV_per_atom": 103, "magnetic_order": "none"}, "notes_on_the_results": {"notes": ["The remaining notes are on the crystal's structure and ground state.", "Another structure of this formula, one built by analogy with a form of SrWN₃, in space group P1, lies 15 meV per atom below the crystal.", "At its size, the gap in r²SCAN is typically 20 to 40% too narrow, by our tests, and can be under half the real one."]}, "run_times": {"this_property": ["Our DFT code, r²SCAN single point with density of states, 2 runs (10 atoms, 384 k-points, 2,560-point k-mesh for the density of states): 32 to 34 s each on 16 vCPUs (AMD EPYC).", "Of these, the runs added for the analysis of the shells (methods run: r²SCAN) used 8.5 vCPU-minutes.", "Of these, the runs added for the analysis of the band edges (methods run: r²SCAN) used 9.1 vCPU-minutes.", "A calculation may also rest on runs that weren't added for it."]}}